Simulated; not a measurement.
{"material": "LuB₂ on Cd₂SeTe(110)", "family": "metallic compounds on III–V and II–VI semiconductors", "design": {"semiconductor": "Cd2SeTe", "face": "(110)", "contact": "LuB2"}, "name": "LuB₂ on Cd₂SeTe(110)", "semiconductor": "Cd2SeTe", "semiconductor_face": "(110)", "contact": "LuB2", "contact_structure": "relaxed from COD 1510749", "contact_space_group": "P6/mmm", "spin": "none, so any magnetic order is left out", "terminating_element": null, "segregated_element": null, "method": "Periodic cells of alternating semiconductor and contact, each with two interfaces and its own orientation of the contact, which takes the strain. The learned potential PET-MAD chose each cell's endings and arrangement. Our DFT code then relaxed all but the semiconductor's middle in r²SCAN (PAW, 480 eV). A barrier joins r²SCAN's Fermi level to the bulk's HSE06 band edges through the electrostatic potential in that middle, with spin–orbit coupling in the valence edge. It and the interface energy are means of the cell's two interfaces. The interface energy is against the bulk semiconductor and the strained contact, whose strain energy is the learned potential's, at the chemical potentials given, which are in the middle of any range that is left free, and against the pure element for any added atoms. That with no reservoir has each cell at the potentials that favour it least, of those that the two crystals allow with the difference between the two mixed elements held as given. A relaxation has settled once its forces are under 0.12 eV/Å and the next step promises under 0.03 eV, or once they are under 0.35 eV/Å and two steps have gained under 0.03 eV.", "check_against_measurements": {"summary": "This method failed its comparison with measurements on such contacts. Against 47 published barriers of cleanly laid contacts on III–V crystals, nearly all pure metals and two on an antimony-covered face, it was 0.30 eV off (root mean square), and 0.19 eV too low on average. The difference between two contacts on one crystal was 0.22 eV off, which is worse than the 0.17 eV of predicting none, though the difference between two semiconductors under one metal did beat that. These compounds, the ordered alloys and interface energies are unchecked. So these values are this method's, and aren't known to be a real contact's.", "properties": {}}, "known_limit": "Where our DFT code holds a lanthanide's 4f shell in the core, it uses pslibrary's PAW files with an added f projector. That projector was set by agreement with VASP, so a repeat in VASP isn't wholly independent.", "notes": ["the 4f electrons of Lu are held in the core, as for a trivalent atom", "every interface is clean and at 0 K; the search lets the outer 3 to 4 Å of each crystal mix, which for a reactive metal can take up most or all of the contact, as that may be only 11 Å thick", "the search is short and can miss the lowest arrangement, and the barriers have no image lowering or band bending", "the k-mesh is shifted to leave out the zone's centre, so states at a band's very edge aren't sampled; a negative barrier means that the Fermi level lies in the band, and its size is rough", "VASP supplied the band edges' small steps from the k-mesh to the true extrema, and the spin–orbit shift", "the two mixed elements' chemical potentials differ as the energies of formation of CdSe and CdTe do, or as nearly as the contact allows", "Cd₂SeTe is an ordered crystal, which stands for the alloy with equal parts", "a parent compound's calculated gap is 0.2 to 0.4 eV too narrow, so this crystal's is probably narrower than the real alloy's", "the comparison with measurements above has no II–VI crystal; in a separate one, electron barriers on ZnS, ZnTe and CdTe were nearly 0.4 eV too low"], "caution": "Some of these results are doubtful; see the notes after them.", "electron_barrier_eV": -0.1, "hole_barrier_eV": 1.2, "hse06_band_gap_eV": 1.1, "interface_energy_J_per_m2": 0.43, "interface_energy_with_no_reservoir_J_per_m2": 1.48, "values_are": "means over the cells", "cells_without_a_result": 0, "barrier_standard_error_eV": 0.16, "barrier_standard_error_is": "from the difference between a cell's two interfaces", "chemical_potentials_against_the_elements_eV": {"Cd": -0.55, "Se": -0.95, "Te": -0.55, "Lu": -1.19, "B": -0.59}, "cells": [{"contact_face": "(10-11)", "contact_strains_percent": [-2.2, -3.0], "area_angstrom2": 56.9, "formula": "B48Cd18Lu26Se12Te10", "electron_barrier_eV": -0.18, "hole_barrier_eV": 1.27, "interface_energy_J_per_m2": 0.89, "rough_electron_barriers_at_the_semiconductors_upper_and_lower_faces_from_the_field_in_its_middle_eV": [-0.59, 0.23], "depth_of_the_deepest_atom_whose_bonding_differs_from_the_bulks_angstrom": 4.4, "k_mesh": [4, 4, 1], "largest_force_eV_per_angstrom": 0.082, "relaxation_settled": true, "thickest_mixed_layer_angstrom": 0.4, "contact_atoms": 74, "contact_atoms_over_3.6_angstrom_from_the_semiconductors": 51, "structure_from_the_learned_potential": {"lattice_angstrom": [[0.0, 6.324, 0.0], [-9.002, 0.0, 0.0], [3.537, -3.043, 37.274]], "species": ["B", "B", "B", "B", "Lu", "Lu", "Lu", "Lu", "B", "B", "B", "B", "B", "B", "B", "B", "Lu", "Lu", "Lu", "B", "Lu", "B", "B", "B", "Se", "Se", "Lu", "Cd", "Te", "Te", "Cd", "Se", "Cd", "Se", "Cd", "Cd", "Te", "Cd", "Te", "Se", "Cd", "Se", "Cd", "Cd", "Te", "Cd", "Te", "Se", "Cd", "Se", "Cd", "Cd", "Te", "Cd", "Te", "Se", "Cd", "Se", "Cd", "Cd", "Cd", "Te", "Te", "Lu", "Se", "Se", "B", "B", "B", "Lu", "B", "Lu", "Lu", "Lu", "B", "B", "B", "B", "B", "B", "B", "B", "Lu", "Lu", "Lu", "Lu", "B", "B", "B", "B", "B", "B", "B", "B", "Lu", "Lu", "Lu", "Lu", "B", "B", "B", "B", "B", "B", "B", "B", "Lu", "Lu", "Lu", "Lu", "B", "B", "B", "B"], "cartesian_positions_angstrom": [[-6.423, 2.295, -15.629], [-6.425, 5.458, -15.623], [-1.914, 3.876, -15.602], [-1.923, 0.716, -15.597], [-4.451, 0.716, -15.291], [-4.459, 3.884, -15.289], [-8.953, 2.295, -15.272], [-8.967, 5.459, -15.269], [-6.977, 0.707, -14.904], [-6.963, 3.881, -14.893], [-2.466, 2.301, -14.879], [-2.464, 5.456, -14.866], [-3.572, 2.302, -13.419], [-8.078, 3.864, -13.419], [-3.564, 5.46, -13.412], [-8.071, 0.714, -13.411], [-6.112, 2.281, -13.04], [-1.636, 3.863, -12.95], [-6.103, 5.479, -12.952], [-4.125, 0.718, -12.843], [-1.629, 0.743, -12.846], [-8.574, 5.445, -12.816], [-4.111, 3.885, -12.815], [-8.611, 2.29, -12.801], [-0.514, 5.402, -10.926], [-5.208, 3.905, -10.925], [-8.215, 3.077, -10.542], [-4.477, 0.934, -10.536], [-2.013, 2.126, -9.33], [-6.662, 1.353, -8.686], [-0.237, 0.263, -8.261], [-4.472, 4.978, -6.85], [-6.51, 3.394, -6.644], [-0.022, 4.601, -6.651], [-2.468, 3.333, -6.699], [-4.501, 6.213, -4.5], [-6.751, 1.58, -4.5], [0.0, 6.213, -4.5], [-2.25, 1.58, -4.5], [-4.501, 4.744, -2.25], [-6.751, 3.273, -2.25], [0.0, 4.744, -2.25], [-2.25, 3.273, -2.25], [-4.501, 6.213, 0.0], [-6.751, 1.58, 0.0], [0.0, 6.213, 0.0], [-2.25, 1.58, 0.0], [-4.501, 4.744, 2.25], [-6.751, 3.273, 2.25], [0.0, 4.744, 2.25], [-2.25, 3.273, 2.25], [-4.501, 6.213, 4.5], [-6.751, 1.58, 4.5], [0.0, 6.213, 4.5], [-2.25, 1.58, 4.5], [-4.48, 4.6, 6.662], [-6.876, 3.286, 6.718], [-0.036, 4.826, 6.826], [-2.141, 3.176, 6.808], [-4.243, 0.278, 8.276], [-0.178, 6.261, 9.106], [-6.729, 1.455, 8.906], [-2.218, 1.837, 9.301], [-5.965, 3.565, 10.823], [-8.771, 4.07, 10.951], [-4.172, 5.498, 10.955], [-5.357, 5.551, 12.807], [-5.305, 2.402, 12.843], [-0.8, 4.01, 12.89], [-3.258, 0.862, 12.934], [-0.76, 0.837, 12.974], [-7.838, 5.616, 13.048], [-3.268, 3.972, 13.041], [-7.84, 2.377, 13.098], [-5.833, 0.827, 13.426], [-5.851, 3.978, 13.436], [-1.331, 2.402, 13.457], [-1.336, 5.6, 13.471], [-2.465, 5.579, 14.931], [-6.963, 4.002, 14.956], [-6.947, 0.822, 14.957], [-2.459, 2.415, 14.949], [-4.959, 5.576, 15.318], [-4.972, 2.411, 15.33], [-0.465, 4.001, 15.355], [-0.467, 0.836, 15.408], [-3.0, 0.833, 15.666], [-3.009, 3.995, 15.669], [-7.495, 2.416, 15.689], [-7.494, 5.574, 15.689], [-8.595, 5.571, 17.205], [-8.594, 2.42, 17.203], [-4.104, 0.831, 17.177], [-4.104, 3.996, 17.178], [-2.128, 2.419, 17.55], [-2.128, 5.576, 17.55], [-6.621, 3.998, 17.559], [-6.623, 0.834, 17.555], [-0.14, 0.834, 17.945], [-0.139, 3.995, 17.94], [-4.645, 2.414, 17.921], [-4.645, 5.576, 17.921], [-1.239, 0.833, 19.411], [-1.239, 3.995, 19.41], [-5.74, 2.413, 19.414], [-5.74, 5.576, 19.415], [-3.76, 3.996, 19.778], [-3.759, 0.836, 19.776], [-8.255, 5.58, 19.795], [-8.255, 2.416, 19.796], [-1.784, 2.415, 20.149], [-1.785, 5.577, 20.15], [-6.282, 3.995, 20.16], [-6.28, 0.835, 20.157]]}, "structure_relaxed_in_r2scan": {"lattice_angstrom": [[0.0, 6.324, 0.0], [-9.002, 0.0, 0.0], [3.544, -3.058, 37.396]], "species": ["B", "B", "B", "B", "Lu", "Lu", "Lu", "Lu", "B", "B", "B", "B", "B", "B", "B", "B", "Lu", "Lu", "Lu", "B", "Lu", "B", "B", "B", "Se", "Se", "Lu", "Cd", "Te", "Te", "Cd", "Se", "Cd", "Se", "Cd", "Cd", "Te", "Cd", "Te", "Se", "Cd", "Se", "Cd", "Cd", "Te", "Cd", "Te", "Se", "Cd", "Se", "Cd", "Cd", "Te", "Cd", "Te", "Se", "Cd", "Se", "Cd", "Cd", "Cd", "Te", "Te", "Lu", "Se", "Se", "B", "B", "B", "Lu", "B", "Lu", "Lu", "Lu", "B", "B", "B", "B", "B", "B", "B", "B", "Lu", "Lu", "Lu", "Lu", "B", "B", "B", "B", "B", "B", "B", "B", "Lu", "Lu", "Lu", "Lu", "B", "B", "B", "B", "B", "B", "B", "B", "Lu", "Lu", "Lu", "Lu", "B", "B", "B", "B"], "cartesian_positions_angstrom": [[-6.419, 2.308, -15.676], [-6.424, 5.469, -15.676], [-1.92, 3.887, -15.66], [-1.926, 0.728, -15.652], [-4.457, 0.728, -15.339], [-4.46, 3.887, -15.337], [-8.957, 2.302, -15.328], [-8.971, 5.466, -15.321], [-6.976, 0.714, -14.939], [-6.954, 3.897, -14.92], [-2.461, 2.312, -14.916], [-2.458, 5.47, -14.898], [-3.57, 2.312, -13.488], [-8.08, 3.875, -13.476], [-3.59, 5.476, -13.492], [-8.083, 0.731, -13.502], [-6.087, 2.298, -13.051], [-1.619, 3.879, -12.952], [-6.096, 5.489, -12.945], [-4.114, 0.727, -12.888], [-1.596, 0.75, -12.853], [-8.595, 5.456, -12.876], [-4.12, 3.895, -12.864], [-8.619, 2.292, -12.85], [-0.472, 5.418, -10.921], [-5.172, 3.884, -10.949], [-8.256, 3.044, -10.581], [-4.433, 0.938, -10.582], [-2.007, 2.088, -9.271], [-6.661, 1.332, -8.724], [-0.212, 0.223, -8.243], [-4.482, 4.971, -6.829], [-6.514, 3.364, -6.699], [-0.013, 4.571, -6.602], [-2.469, 3.348, -6.705], [-4.501, 6.213, -4.5], [-6.751, 1.58, -4.5], [0.0, 6.213, -4.5], [-2.25, 1.58, -4.5], [-4.501, 4.744, -2.25], [-6.751, 3.273, -2.25], [0.0, 4.744, -2.25], [-2.25, 3.273, -2.25], [-4.501, 6.213, 0.0], [-6.751, 1.58, 0.0], [0.0, 6.213, 0.0], [-2.25, 1.58, 0.0], [-4.501, 4.744, 2.25], [-6.751, 3.273, 2.25], [0.0, 4.744, 2.25], [-2.25, 3.273, 2.25], [-4.501, 6.213, 4.5], [-6.751, 1.58, 4.5], [0.0, 6.213, 4.5], [-2.25, 1.58, 4.5], [-4.468, 4.578, 6.628], [-6.882, 3.308, 6.721], [-0.036, 4.84, 6.814], [-2.114, 3.179, 6.814], [-4.267, 0.247, 8.269], [-0.166, 6.239, 9.168], [-6.747, 1.421, 8.835], [-2.237, 1.813, 9.28], [-5.88, 3.443, 10.797], [-8.671, 4.035, 10.896], [-4.251, 5.501, 10.95], [-5.337, 5.558, 12.875], [-5.308, 2.399, 12.872], [-0.78, 4.013, 12.952], [-3.302, 0.861, 12.914], [-0.777, 0.838, 13.005], [-7.842, 5.599, 13.009], [-3.282, 3.98, 13.044], [-7.855, 2.397, 13.084], [-5.847, 0.828, 13.502], [-5.84, 3.982, 13.493], [-1.339, 2.405, 13.512], [-1.333, 5.599, 13.524], [-2.476, 5.578, 14.94], [-6.962, 4.007, 14.955], [-6.929, 0.819, 14.979], [-2.464, 2.418, 14.962], [-4.955, 5.575, 15.36], [-4.966, 2.402, 15.358], [-0.448, 3.995, 15.38], [-0.451, 0.836, 15.428], [-2.989, 0.833, 15.696], [-3.003, 3.994, 15.7], [-7.489, 2.416, 15.709], [-7.485, 5.572, 15.719], [-8.59, 5.569, 17.235], [-8.589, 2.42, 17.236], [-4.091, 0.832, 17.212], [-4.096, 3.994, 17.213], [-2.116, 2.417, 17.578], [-2.118, 5.571, 17.579], [-6.608, 3.995, 17.591], [-6.612, 0.829, 17.587], [-0.133, 0.83, 17.99], [-0.125, 3.994, 17.982], [-4.632, 2.413, 17.97], [-4.629, 5.575, 17.972], [-1.238, 0.832, 19.462], [-1.234, 3.992, 19.452], [-5.73, 2.414, 19.468], [-5.73, 5.573, 19.47], [-3.749, 3.99, 19.839], [-3.757, 0.834, 19.842], [-8.253, 5.577, 19.859], [-8.25, 2.413, 19.863], [-1.777, 2.407, 20.209], [-1.774, 5.579, 20.21], [-6.277, 3.993, 20.211], [-6.278, 0.831, 20.218]]}}, {"contact_face": "(10-10)", "contact_strains_percent": [6.5, -4.3], "area_angstrom2": 85.4, "formula": "B56Cd28Lu35Se20Te16", "electron_barrier_eV": -0.06, "hole_barrier_eV": 1.15, "interface_energy_J_per_m2": 0.23, "rough_electron_barriers_at_the_semiconductors_upper_and_lower_faces_from_the_field_in_its_middle_eV": [0.08, -0.19], "k_mesh": [4, 2, 1], "largest_force_eV_per_angstrom": 0.064, "relaxation_settled": true, "thickest_mixed_layer_angstrom": 0.0, "contact_atoms": 91, "contact_atoms_over_3.6_angstrom_from_the_semiconductors": 58, "structure_from_the_learned_potential": {"lattice_angstrom": [[4.501, 6.324, 0.0], [-9.002, 6.324, 0.0], [-5.164, 0.722, 37.38]], "species": ["Lu", "Lu", "Lu", "Lu", "Lu", "Lu", "Lu", "B", "B", "B", "B", "B", "B", "B", "B", "B", "B", "B", "B", "B", "B", "Lu", "Lu", "Lu", "Lu", "Lu", "Lu", "Lu", "Se", "Se", "Se", "Se", "Cd", "Te", "Cd", "Te", "Te", "Cd", "Cd", "Se", "Cd", "Se", "Cd", "Se", "Cd", "Cd", "Te", "Cd", "Te", "Cd", "Te", "Se", "Cd", "Se", "Cd", "Se", "Cd", "Cd", "Te", "Cd", "Te", "Cd", "Te", "Se", "Cd", "Se", "Cd", "Se", "Cd", "Cd", "Te", "Cd", "Te", "Cd", "Te", "Se", "Cd", "Se", "Cd", "Se", "Cd", "Cd", "Cd", "Cd", "Te", "Te", "Te", "Te", "Se", "Se", "Se", "Se", "Lu", "Lu", "Lu", "Lu", "Lu", "Lu", "Lu", "B", "B", "B", "B", "B", "B", "B", "B", "B", "B", "B", "B", "B", "B", "Lu", "Lu", "Lu", "Lu", "Lu", "Lu", "Lu", "B", "B", "B", "B", "B", "B", "B", "B", "B", "B", "B", "B", "B", "B", "Lu", "Lu", "Lu", "Lu", "Lu", "Lu", "Lu", "B", "B", "B", "B", "B", "B", "B", "B", "B", "B", "B", "B", "B", "B"], "cartesian_positions_angstrom": [[-4.906, 6.612, -15.844], [-4.262, 10.204, -15.844], [-1.045, 9.324, -15.834], [-1.678, 5.677, -15.822], [-8.124, 7.529, -15.828], [1.524, 4.795, -15.806], [-2.331, 2.097, -15.794], [-3.65, 4.377, -14.928], [-6.847, 5.26, -14.932], [3.474, 6.153, -14.902], [0.254, 7.058, -14.877], [-6.192, 8.863, -14.874], [-2.962, 7.969, -14.864], [-0.404, 3.442, -14.867], [-5.258, 4.81, -14.225], [-3.944, 11.996, -14.236], [-1.327, 7.506, -14.086], [-4.573, 8.417, -14.058], [1.848, 6.601, -13.998], [1.193, 2.942, -14.005], [-1.994, 3.93, -13.998], [-3.384, 6.088, -12.981], [3.099, 4.403, -12.99], [-0.059, 5.218, -12.948], [-6.581, 6.971, -12.938], [0.641, 9.014, -12.891], [-0.76, 1.615, -12.885], [-2.56, 9.945, -12.846], [-1.313, 7.453, -11.919], [-4.645, 8.485, -11.887], [-4.107, 12.113, -11.382], [-4.954, 4.768, -11.126], [0.975, 3.714, -10.436], [-2.248, 1.885, -9.627], [0.124, 6.207, -9.081], [-6.719, 8.006, -8.901], [-2.222, 7.812, -8.906], [-4.437, 6.156, -8.792], [-0.113, 0.21, -8.736], [-4.513, 4.617, -6.668], [-2.303, 9.547, -6.76], [-4.521, 11.119, -6.761], [2.239, 3.343, -6.656], [-0.012, 4.754, -6.779], [-2.233, 3.18, -6.919], [-4.501, 6.213, -4.5], [-2.25, 7.905, -4.5], [-4.501, 12.537, -4.5], [-6.751, 7.905, -4.5], [0.0, 6.213, -4.5], [2.25, 7.905, -4.5], [-4.501, 4.744, -2.25], [-2.25, 9.598, -2.25], [-4.501, 11.068, -2.25], [2.25, 3.273, -2.25], [0.0, 4.744, -2.25], [-2.25, 3.273, -2.25], [-4.501, 6.213, 0.0], [-2.25, 7.905, 0.0], [-4.501, 12.537, 0.0], [-6.751, 7.905, 0.0], [0.0, 6.213, 0.0], [2.25, 7.905, 0.0], [-4.501, 4.744, 2.25], [-2.25, 9.598, 2.25], [-4.501, 11.068, 2.25], [2.25, 3.273, 2.25], [0.0, 4.744, 2.25], [-2.25, 3.273, 2.25], [-4.501, 6.213, 4.5], [-2.25, 7.905, 4.5], [-4.501, 12.537, 4.5], [-6.751, 7.905, 4.5], [0.0, 6.213, 4.5], [2.25, 7.905, 4.5], [-4.49, 4.748, 6.692], [-2.195, 9.542, 6.815], [-4.489, 10.955, 6.661], [2.271, 3.124, 6.914], [-0.007, 4.618, 6.674], [-2.306, 3.204, 6.823], [-0.116, 6.621, 8.322], [0.089, 0.282, 8.35], [-4.42, 6.4, 8.766], [-2.251, 1.528, 9.075], [-2.244, 8.132, 9.241], [-6.704, 7.968, 9.36], [-3.848, 4.54, 10.838], [3.114, 5.474, 11.977], [-0.213, 6.474, 11.983], [-0.688, 2.784, 12.002], [-2.674, 10.962, 12.026], [-1.369, 8.747, 13.014], [-8.363, 6.933, 13.115], [-5.135, 6.024, 13.114], [1.815, 7.78, 13.147], [-2.127, 4.994, 13.132], [-4.654, 9.502, 13.15], [1.176, 4.184, 13.22], [-3.272, 7.373, 14.152], [-6.533, 8.254, 14.178], [-2.669, 10.957, 14.203], [3.157, 5.543, 14.198], [-0.132, 6.399, 14.216], [-0.748, 2.808, 14.248], [-3.983, 3.666, 14.274], [-4.264, 11.386, 15.013], [-5.552, 4.166, 15.028], [-1.709, 6.889, 15.025], [1.505, 5.983, 15.03], [-2.378, 3.253, 15.064], [-4.91, 7.796, 15.072], [0.859, 2.356, 15.07], [-2.981, 9.121, 15.964], [-3.64, 5.531, 15.968], [-6.837, 6.444, 15.969], [-1.064, 1.005, 15.977], [-6.198, 10.023, 15.979], [-0.435, 4.62, 15.983], [0.212, 8.233, 15.984], [1.506, 5.976, 16.888], [0.86, 2.359, 16.914], [-4.272, 11.4, 16.885], [-1.707, 6.879, 16.896], [-2.346, 3.251, 16.921], [-4.915, 7.786, 16.918], [-5.578, 4.176, 16.906], [-0.107, 6.428, 17.831], [-0.746, 2.812, 17.852], [3.116, 5.524, 17.824], [-3.318, 7.336, 17.845], [-3.963, 3.718, 17.847], [-6.528, 8.234, 17.855], [-2.669, 10.946, 17.832], [-2.034, 5.076, 18.762], [1.828, 7.782, 18.76], [1.185, 4.167, 18.755], [-5.241, 5.973, 18.766], [-1.389, 8.687, 18.764], [-8.452, 6.873, 18.76], [-4.596, 9.586, 18.763], [-0.103, 6.428, 19.667], [-0.744, 2.812, 19.688], [3.112, 5.524, 19.66], [-3.316, 7.334, 19.691], [-3.963, 3.72, 19.689], [-6.528, 8.233, 19.694], [-2.673, 10.945, 19.682], [-1.717, 6.885, 20.606], [-2.356, 3.263, 20.627], [1.494, 5.978, 20.572], [-4.916, 7.784, 20.63], [-5.569, 4.168, 20.622], [0.867, 2.364, 20.635], [-4.276, 11.394, 20.597]]}, "structure_relaxed_in_r2scan": {"lattice_angstrom": [[4.501, 6.324, 0.0], [-9.002, 6.324, 0.0], [-5.171, 0.697, 37.422]], "species": ["Lu", "Lu", "Lu", "Lu", "Lu", "Lu", "Lu", "B", "B", "B", "B", "B", "B", "B", "B", "B", "B", "B", "B", "B", "B", "Lu", "Lu", "Lu", "Lu", "Lu", "Lu", "Lu", "Se", "Se", "Se", "Se", "Cd", "Te", "Cd", "Te", "Te", "Cd", "Cd", "Se", "Cd", "Se", "Cd", "Se", "Cd", "Cd", "Te", "Cd", "Te", "Cd", "Te", "Se", "Cd", "Se", "Cd", "Se", "Cd", "Cd", "Te", "Cd", "Te", "Cd", "Te", "Se", "Cd", "Se", "Cd", "Se", "Cd", "Cd", "Te", "Cd", "Te", "Cd", "Te", "Se", "Cd", "Se", "Cd", "Se", "Cd", "Cd", "Cd", "Cd", "Te", "Te", "Te", "Te", "Se", "Se", "Se", "Se", "Lu", "Lu", "Lu", "Lu", "Lu", "Lu", "Lu", "B", "B", "B", "B", "B", "B", "B", "B", "B", "B", "B", "B", "B", "B", "Lu", "Lu", "Lu", "Lu", "Lu", "Lu", "Lu", "B", "B", "B", "B", "B", "B", "B", "B", "B", "B", "B", "B", "B", "B", "Lu", "Lu", "Lu", "Lu", "Lu", "Lu", "Lu", "B", "B", "B", "B", "B", "B", "B", "B", "B", "B", "B", "B", "B", "B"], "cartesian_positions_angstrom": [[-4.893, 6.651, -15.839], [-4.251, 10.249, -15.827], [-1.034, 9.352, -15.837], [-1.674, 5.727, -15.836], [-8.111, 7.545, -15.833], [1.534, 4.834, -15.825], [-2.324, 2.124, -15.818], [-3.625, 4.404, -14.981], [-6.826, 5.288, -14.94], [3.458, 6.2, -14.904], [0.259, 7.086, -14.914], [-6.179, 8.898, -14.91], [-2.946, 7.998, -14.871], [-0.395, 3.471, -14.943], [-5.225, 4.842, -14.234], [-3.961, 12.044, -14.106], [-1.314, 7.543, -14.089], [-4.541, 8.471, -14.063], [1.851, 6.627, -14.017], [1.187, 2.967, -14.059], [-1.974, 3.949, -14.04], [-3.366, 6.094, -12.984], [3.041, 4.375, -13.028], [-0.066, 5.259, -12.99], [-6.513, 7.081, -13.021], [0.665, 9.023, -12.938], [-0.754, 1.717, -12.967], [-2.523, 9.936, -12.884], [-1.281, 7.472, -11.936], [-4.608, 8.521, -11.868], [-4.044, 12.146, -11.753], [-4.94, 4.742, -11.157], [0.877, 3.699, -10.466], [-2.242, 1.818, -9.563], [0.082, 6.158, -9.078], [-6.755, 7.935, -8.971], [-2.26, 7.782, -8.883], [-4.452, 6.087, -8.827], [-0.153, 0.292, -8.517], [-4.524, 4.611, -6.646], [-2.288, 9.533, -6.764], [-4.548, 11.051, -6.726], [2.187, 3.284, -6.709], [-0.026, 4.734, -6.734], [-2.247, 3.181, -6.917], [-4.501, 6.213, -4.5], [-2.25, 7.905, -4.5], [-4.501, 12.537, -4.5], [-6.751, 7.905, -4.5], [0.0, 6.213, -4.5], [2.25, 7.905, -4.5], [-4.501, 4.744, -2.25], [-2.25, 9.598, -2.25], [-4.501, 11.068, -2.25], [2.25, 3.273, -2.25], [0.0, 4.744, -2.25], [-2.25, 3.273, -2.25], [-4.501, 6.213, 0.0], [-2.25, 7.905, 0.0], [-4.501, 12.537, 0.0], [-6.751, 7.905, 0.0], [0.0, 6.213, 0.0], [2.25, 7.905, 0.0], [-4.501, 4.744, 2.25], [-2.25, 9.598, 2.25], [-4.501, 11.068, 2.25], [2.25, 3.273, 2.25], [0.0, 4.744, 2.25], [-2.25, 3.273, 2.25], [-4.501, 6.213, 4.5], [-2.25, 7.905, 4.5], [-4.501, 12.537, 4.5], [-6.751, 7.905, 4.5], [0.0, 6.213, 4.5], [2.25, 7.905, 4.5], [-4.502, 4.736, 6.671], [-2.198, 9.532, 6.836], [-4.492, 10.931, 6.628], [2.258, 3.126, 6.919], [-0.018, 4.616, 6.656], [-2.318, 3.213, 6.833], [-0.13, 6.608, 8.322], [0.072, 0.24, 8.33], [-4.442, 6.342, 8.802], [-2.259, 1.505, 9.049], [-2.266, 8.096, 9.232], [-6.733, 7.94, 9.324], [-3.883, 4.45, 10.843], [3.107, 5.483, 11.968], [-0.231, 6.506, 11.978], [-0.677, 2.795, 11.974], [-2.682, 10.981, 12.015], [-1.36, 8.782, 12.993], [-8.376, 6.943, 13.122], [-5.149, 6.054, 13.121], [1.828, 7.783, 13.151], [-2.13, 4.984, 13.106], [-4.647, 9.5, 13.167], [1.181, 4.19, 13.222], [-3.273, 7.393, 14.163], [-6.529, 8.269, 14.199], [-2.665, 10.983, 14.218], [3.151, 5.571, 14.208], [-0.134, 6.365, 14.217], [-0.74, 2.8, 14.256], [-3.982, 3.669, 14.286], [-4.265, 11.405, 15.028], [-5.559, 4.179, 15.057], [-1.704, 6.899, 15.036], [1.511, 5.98, 15.036], [-2.364, 3.26, 15.09], [-4.907, 7.811, 15.108], [0.864, 2.369, 15.087], [-2.978, 9.138, 15.966], [-3.632, 5.536, 15.96], [-6.834, 6.449, 15.972], [-1.065, 1.014, 15.987], [-6.193, 10.036, 15.984], [-0.426, 4.626, 15.99], [0.22, 8.232, 15.979], [1.512, 5.989, 16.898], [0.859, 2.373, 16.92], [-4.271, 11.408, 16.896], [-1.698, 6.89, 16.897], [-2.332, 3.252, 16.929], [-4.912, 7.793, 16.931], [-5.582, 4.189, 16.91], [-0.104, 6.428, 17.844], [-0.734, 2.819, 17.87], [3.118, 5.531, 17.834], [-3.316, 7.343, 17.851], [-3.951, 3.723, 17.849], [-6.521, 8.244, 17.858], [-2.666, 10.96, 17.84], [-2.031, 5.084, 18.783], [1.829, 7.79, 18.784], [1.187, 4.182, 18.787], [-5.236, 5.982, 18.781], [-1.389, 8.696, 18.769], [-8.45, 6.89, 18.784], [-4.59, 9.596, 18.784], [-0.1, 6.426, 19.699], [-0.736, 2.824, 19.719], [3.117, 5.536, 19.699], [-3.308, 7.334, 19.722], [-3.954, 3.723, 19.718], [-6.52, 8.242, 19.722], [-2.67, 10.953, 19.7], [-1.699, 6.887, 20.654], [-2.344, 3.27, 20.649], [1.48, 5.994, 20.627], [-4.921, 7.795, 20.655], [-5.561, 4.178, 20.644], [0.871, 2.369, 20.672], [-4.266, 11.398, 20.622]]}}, {"contact_face": "(10-10)", "contact_strains_percent": [6.7, -4.5], "area_angstrom2": 85.4, "formula": "B56Cd28Lu36Se20Te16", "electron_barrier_eV": -0.07, "hole_barrier_eV": 1.16, "interface_energy_J_per_m2": 0.15, "rough_electron_barriers_at_the_semiconductors_upper_and_lower_faces_from_the_field_in_its_middle_eV": [0.15, -0.29], "k_mesh": [4, 2, 1], "largest_force_eV_per_angstrom": 0.077, "relaxation_settled": true, "thickest_mixed_layer_angstrom": 2.9, "contact_atoms": 92, "contact_atoms_over_3.6_angstrom_from_the_semiconductors": 57, "structure_from_the_learned_potential": {"lattice_angstrom": [[4.501, 6.324, 0.0], [-9.002, 6.324, 0.0], [-4.199, 0.984, 38.188]], "species": ["Lu", "Lu", "Lu", "Lu", "Lu", "Lu", "Lu", "B", "B", "B", "B", "B", "B", "B", "B", "B", "B", "B", "B", "B", "B", "Lu", "Lu", "Lu", "Lu", "Lu", "Lu", "Lu", "Se", "Se", "Te", "Cd", "Se", "Se", "Cd", "Lu", "Te", "Te", "Cd", "Cd", "Se", "Cd", "Se", "Cd", "Se", "Cd", "Cd", "Te", "Cd", "Te", "Cd", "Te", "Se", "Cd", "Se", "Cd", "Se", "Cd", "Cd", "Te", "Cd", "Te", "Cd", "Te", "Se", "Cd", "Se", "Cd", "Se", "Cd", "Cd", "Te", "Cd", "Te", "Cd", "Te", "Se", "Cd", "Se", "Cd", "Se", "Cd", "Cd", "Cd", "Cd", "Te", "Te", "Te", "Te", "Se", "Se", "Se", "Se", "Lu", "Lu", "Lu", "Lu", "Lu", "Lu", "Lu", "B", "B", "B", "B", "B", "B", "B", "B", "B", "B", "B", "B", "B", "B", "Lu", "Lu", "Lu", "Lu", "Lu", "Lu", "Lu", "B", "B", "B", "B", "B", "B", "B", "B", "B", "B", "B", "B", "B", "B", "Lu", "Lu", "Lu", "Lu", "Lu", "Lu", "Lu", "B", "B", "B", "B", "B", "B", "B", "B", "B", "B", "B", "B", "B", "B"], "cartesian_positions_angstrom": [[-2.788, 5.83, -16.322], [-0.852, 3.094, -16.312], [0.425, 7.619, -16.3], [-1.508, 10.347, -16.285], [2.351, 4.898, -16.28], [-7.927, 6.713, -16.269], [-4.72, 8.536, -16.266], [-3.446, 3.562, -15.401], [-0.224, 5.355, -15.378], [-5.349, 6.265, -15.37], [2.998, 7.147, -15.352], [1.694, 2.653, -15.354], [-2.153, 8.095, -15.33], [-4.078, 10.785, -15.324], [-4.329, 4.936, -14.645], [-2.473, 2.153, -14.555], [0.674, 3.977, -14.557], [-1.179, 6.758, -14.548], [3.94, 5.804, -14.503], [-3.069, 9.444, -14.499], [-6.317, 7.635, -14.469], [-1.877, 4.466, -13.523], [-3.858, 7.124, -13.424], [-0.499, 9.116, -13.433], [1.352, 6.114, -13.413], [0.144, 1.731, -13.405], [-5.669, 9.887, -13.364], [-7.003, 5.413, -13.358], [-2.402, 2.16, -12.339], [-1.226, 6.757, -12.317], [-4.754, 5.075, -11.306], [-3.472, 9.466, -11.156], [1.778, 4.414, -11.118], [-8.157, 6.675, -11.056], [-6.615, 8.413, -9.668], [3.601, 5.498, -9.392], [-2.285, 7.949, -8.974], [-2.195, 1.698, -8.965], [-4.681, 6.447, -8.727], [0.05, 6.622, -8.279], [-4.525, 4.75, -6.717], [-2.286, 9.621, -6.717], [-4.509, 11.14, -6.879], [2.474, 2.893, -6.983], [0.143, 4.6, -6.671], [-2.212, 3.342, -6.674], [-4.501, 6.213, -4.5], [-2.25, 7.905, -4.5], [-4.501, 12.537, -4.5], [-6.751, 7.905, -4.5], [0.0, 6.213, -4.5], [2.25, 7.905, -4.5], [-4.501, 4.744, -2.25], [-2.25, 9.598, -2.25], [-4.501, 11.068, -2.25], [2.25, 3.273, -2.25], [0.0, 4.744, -2.25], [-2.25, 3.273, -2.25], [-4.501, 6.213, 0.0], [-2.25, 7.905, 0.0], [-4.501, 12.537, 0.0], [-6.751, 7.905, 0.0], [0.0, 6.213, 0.0], [2.25, 7.905, 0.0], [-4.501, 4.744, 2.25], [-2.25, 9.598, 2.25], [-4.501, 11.068, 2.25], [2.25, 3.273, 2.25], [0.0, 4.744, 2.25], [-2.25, 3.273, 2.25], [-4.501, 6.213, 4.5], [-2.25, 7.905, 4.5], [-4.501, 12.537, 4.5], [-6.751, 7.905, 4.5], [0.0, 6.213, 4.5], [2.25, 7.905, 4.5], [-4.519, 4.697, 6.697], [-2.277, 9.525, 6.858], [-4.499, 11.032, 6.713], [2.278, 3.19, 6.838], [-0.018, 4.664, 6.664], [-2.281, 3.2, 6.827], [-0.108, 6.675, 8.323], [0.054, 0.086, 8.746], [-4.506, 6.378, 8.744], [-2.27, 1.59, 9.107], [-6.742, 8.039, 9.178], [-2.298, 8.064, 9.258], [-3.969, 4.853, 11.263], [-4.15, 11.963, 11.654], [-0.23, 6.804, 12.305], [-1.494, 2.296, 12.344], [-5.469, 7.837, 12.352], [-2.888, 7.182, 13.317], [-6.188, 5.363, 13.321], [1.01, 1.779, 13.408], [2.368, 6.244, 13.431], [-4.074, 2.864, 13.428], [-4.688, 10.06, 13.511], [-0.896, 4.55, 13.548], [-2.181, 9.477, 14.464], [1.678, 4.056, 14.495], [-5.39, 7.684, 14.549], [-0.217, 6.834, 14.557], [-1.523, 2.255, 14.574], [-3.374, 5.027, 14.648], [-4.099, 12.254, 14.731], [-4.405, 6.33, 15.334], [-1.209, 8.162, 15.334], [0.729, 5.449, 15.376], [-6.354, 9.043, 15.38], [-0.557, 0.917, 15.399], [-2.5, 3.651, 15.402], [-3.162, 10.885, 15.411], [-5.075, 4.096, 16.283], [-3.75, 8.607, 16.292], [1.371, 7.71, 16.309], [0.107, 3.191, 16.321], [3.275, 4.984, 16.328], [-6.976, 6.795, 16.326], [-1.834, 5.908, 16.325], [-4.424, 6.352, 17.24], [-3.124, 10.861, 17.263], [-6.346, 9.047, 17.247], [-0.575, 0.935, 17.269], [0.72, 5.458, 17.252], [-2.484, 3.634, 17.264], [-1.198, 8.16, 17.232], [-5.38, 7.704, 18.172], [-4.102, 12.223, 18.19], [1.687, 4.089, 18.189], [-1.528, 2.285, 18.187], [-0.234, 6.801, 18.179], [-3.454, 4.993, 18.174], [-2.163, 9.506, 18.171], [1.045, 1.835, 19.107], [2.333, 6.353, 19.108], [-0.88, 4.541, 19.109], [0.406, 9.057, 19.099], [-2.807, 7.251, 19.096], [-6.019, 5.443, 19.096], [-4.738, 9.961, 19.1], [-5.374, 7.704, 20.021], [-4.097, 12.221, 20.022], [1.691, 4.092, 20.034], [-1.527, 2.286, 20.036], [-0.24, 6.798, 20.036], [-3.458, 4.991, 20.021], [-2.165, 9.503, 20.017], [-6.343, 9.072, 20.96], [-0.57, 0.939, 20.95], [0.73, 5.443, 20.959], [-2.488, 3.629, 20.952], [-1.209, 8.142, 20.959], [-4.43, 6.356, 20.945], [-3.123, 10.853, 20.935]]}, "structure_relaxed_in_r2scan": {"lattice_angstrom": [[4.501, 6.324, 0.0], [-9.002, 6.324, 0.0], [-4.17, 0.975, 38.242]], "species": ["Lu", "Lu", "Lu", "Lu", "Lu", "Lu", "Lu", "B", "B", "B", "B", "B", "B", "B", "B", "B", "B", "B", "B", "B", "B", "Lu", "Lu", "Lu", "Lu", "Lu", "Lu", "Lu", "Se", "Se", "Te", "Cd", "Se", "Se", "Cd", "Lu", "Te", "Te", "Cd", "Cd", "Se", "Cd", "Se", "Cd", "Se", "Cd", "Cd", "Te", "Cd", "Te", "Cd", "Te", "Se", "Cd", "Se", "Cd", "Se", "Cd", "Cd", "Te", "Cd", "Te", "Cd", "Te", "Se", "Cd", "Se", "Cd", "Se", "Cd", "Cd", "Te", "Cd", "Te", "Cd", "Te", "Se", "Cd", "Se", "Cd", "Se", "Cd", "Cd", "Cd", "Cd", "Te", "Te", "Te", "Te", "Se", "Se", "Se", "Se", "Lu", "Lu", "Lu", "Lu", "Lu", "Lu", "Lu", "B", "B", "B", "B", "B", "B", "B", "B", "B", "B", "B", "B", "B", "B", "Lu", "Lu", "Lu", "Lu", "Lu", "Lu", "Lu", "B", "B", "B", "B", "B", "B", "B", "B", "B", "B", "B", "B", "B", "B", "Lu", "Lu", "Lu", "Lu", "Lu", "Lu", "Lu", "B", "B", "B", "B", "B", "B", "B", "B", "B", "B", "B", "B", "B", "B"], "cartesian_positions_angstrom": [[-2.805, 5.831, -16.328], [-0.877, 3.099, -16.313], [0.408, 7.622, -16.304], [-1.529, 10.351, -16.289], [2.33, 4.901, -16.283], [-7.949, 6.716, -16.279], [-4.747, 8.543, -16.274], [-3.458, 3.56, -15.425], [-0.254, 5.358, -15.4], [-5.362, 6.277, -15.42], [2.978, 7.157, -15.376], [1.675, 2.652, -15.405], [-2.175, 8.097, -15.349], [-4.094, 10.792, -15.369], [-4.349, 4.942, -14.633], [-2.508, 2.153, -14.557], [0.666, 3.972, -14.549], [-1.192, 6.765, -14.554], [3.923, 5.812, -14.512], [-3.102, 9.446, -14.506], [-6.344, 7.646, -14.492], [-1.901, 4.475, -13.526], [-3.891, 7.117, -13.435], [-0.497, 9.112, -13.445], [1.317, 6.113, -13.411], [0.148, 1.731, -13.401], [-5.694, 9.912, -13.367], [-7.018, 5.426, -13.37], [-2.396, 2.152, -12.338], [-1.248, 6.771, -12.313], [-4.729, 5.092, -11.318], [-3.57, 9.388, -11.079], [1.75, 4.521, -11.049], [-8.095, 6.689, -11.029], [-6.468, 8.479, -9.726], [3.653, 5.519, -9.397], [-2.232, 7.881, -8.943], [-2.18, 1.72, -8.969], [-4.627, 6.345, -8.742], [0.125, 6.542, -8.312], [-4.523, 4.716, -6.67], [-2.3, 9.612, -6.746], [-4.494, 11.144, -6.851], [2.481, 2.905, -7.014], [0.159, 4.576, -6.628], [-2.2, 3.328, -6.693], [-4.501, 6.213, -4.5], [-2.25, 7.905, -4.5], [-4.501, 12.537, -4.5], [-6.751, 7.905, -4.5], [0.0, 6.213, -4.5], [2.25, 7.905, -4.5], [-4.501, 4.744, -2.25], [-2.25, 9.598, -2.25], [-4.501, 11.068, -2.25], [2.25, 3.273, -2.25], [0.0, 4.744, -2.25], [-2.25, 3.273, -2.25], [-4.501, 6.213, 0.0], [-2.25, 7.905, 0.0], [-4.501, 12.537, 0.0], [-6.751, 7.905, 0.0], [0.0, 6.213, 0.0], [2.25, 7.905, 0.0], [-4.501, 4.744, 2.25], [-2.25, 9.598, 2.25], [-4.501, 11.068, 2.25], [2.25, 3.273, 2.25], [0.0, 4.744, 2.25], [-2.25, 3.273, 2.25], [-4.501, 6.213, 4.5], [-2.25, 7.905, 4.5], [-4.501, 12.537, 4.5], [-6.751, 7.905, 4.5], [0.0, 6.213, 4.5], [2.25, 7.905, 4.5], [-4.546, 4.738, 6.704], [-2.245, 9.52, 6.852], [-4.53, 10.943, 6.614], [2.205, 3.186, 6.842], [-0.07, 4.66, 6.661], [-2.351, 3.223, 6.822], [-0.192, 6.665, 8.321], [-0.057, 0.284, 8.271], [-4.554, 6.36, 8.825], [-2.341, 1.574, 9.087], [-6.859, 7.988, 9.172], [-2.353, 8.097, 9.248], [-3.921, 4.834, 11.25], [-4.077, 12.124, 12.267], [-0.234, 6.804, 12.285], [-1.461, 2.305, 12.366], [-5.435, 7.813, 12.348], [-2.861, 7.175, 13.342], [-6.046, 5.352, 13.415], [1.088, 1.909, 13.464], [2.305, 6.263, 13.478], [-4.027, 2.84, 13.448], [-4.696, 9.955, 13.62], [-0.913, 4.569, 13.571], [-2.183, 9.448, 14.503], [1.691, 4.09, 14.552], [-5.403, 7.662, 14.584], [-0.179, 6.841, 14.592], [-1.51, 2.262, 14.582], [-3.384, 5.024, 14.657], [-4.079, 12.242, 14.583], [-4.402, 6.331, 15.402], [-1.196, 8.145, 15.375], [0.745, 5.455, 15.419], [-6.35, 9.041, 15.438], [-0.546, 0.924, 15.371], [-2.478, 3.645, 15.449], [-3.116, 10.857, 15.414], [-5.058, 4.08, 16.301], [-3.743, 8.594, 16.319], [1.385, 7.708, 16.33], [0.103, 3.19, 16.339], [3.298, 4.983, 16.333], [-6.971, 6.783, 16.324], [-1.83, 5.902, 16.34], [-4.424, 6.353, 17.263], [-3.12, 10.87, 17.266], [-6.33, 9.039, 17.273], [-0.547, 0.916, 17.255], [0.718, 5.456, 17.273], [-2.463, 3.623, 17.283], [-1.178, 8.144, 17.252], [-5.387, 7.703, 18.202], [-4.09, 12.207, 18.191], [1.704, 4.081, 18.2], [-1.502, 2.278, 18.198], [-0.22, 6.798, 18.206], [-3.444, 4.987, 18.195], [-2.162, 9.504, 18.184], [1.055, 1.827, 19.142], [2.344, 6.346, 19.136], [-0.867, 4.534, 19.138], [0.409, 9.05, 19.135], [-2.802, 7.247, 19.13], [-6.01, 5.439, 19.128], [-4.734, 9.957, 19.138], [-5.372, 7.704, 20.064], [-4.086, 12.215, 20.057], [1.703, 4.091, 20.073], [-1.511, 2.272, 20.06], [-0.232, 6.79, 20.072], [-3.452, 4.987, 20.058], [-2.154, 9.501, 20.049], [-6.332, 9.059, 21.01], [-0.554, 0.933, 20.988], [0.741, 5.436, 20.997], [-2.473, 3.625, 20.986], [-1.202, 8.144, 20.998], [-4.429, 6.356, 20.993], [-3.109, 10.843, 20.977]]}}], "notes_on_the_results": {"notes": ["in cells 1, 2 and 3 the two interfaces together are rich in the semiconductor's anions, as the search could choose among a face's endings and add atoms; a real contact with fewer to draw on could have another barrier", "at electron barriers under 0.14 eV the Fermi level is inside r²SCAN's own conduction band, whose electrons may hold the barrier up", "in 1 of its 3 cells the two crystals have mixed, so the interface isn't abrupt: the barrier there is that of the mixed layer found, and not of the contact's own crystal and face, and the interface energy includes the heat of that reaction, as far as this thin cell and short search let it go", "the search could add or remove atoms at the chemical potentials given, as if from a reservoir, and the interface energy includes what that gained; had the two crystals been their only source, with pure elements left over or the alloy's proportions shifted, the same cells would give 1.48 J/m², or less if those elements reacted in turn"]}, "run_times": ["structure search with the learned potential PET-MAD, 5 runs (114 to 171 atoms): 685 to 1,219 s each on 16 vCPUs (AMD EPYC).", "r²SCAN relaxation in our DFT code, 3 runs (114 to 156 atoms): 775 to 2,425 s each on 16 vCPUs (AMD EPYC).", "r²SCAN single point in our DFT code, 3 runs (114 to 156 atoms): 925 to 1,339 s each on 16 vCPUs (AMD EPYC, Intel Xeon)."]}